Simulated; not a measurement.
{"formula": "ZnO", "crystal": "ZnO", "space_group": "P6_3mc", "property": "how much a point defect lowers the lattice thermal conductivity", "of": {"defect": "C on Zn's site", "site": "2b (0.3333, 0.6667, -0.0003)", "charge": 2, "unpaired_electrons": 0, "guest's_distance_from_that_site_in_r²SCAN_Å": 0.64, "masses_amu": {"C": 12.0, "Zn": 65.4}, "1e20_per_cm3_as_percent_of_the_atoms": 0.12}, "series": ["Defects on Zn's site in ZnO, at a charge of +2, as scatterers of heat", "C on Zn's site in ZnO, at each charge, as a scatterer of heat", "C on Zn's site in different crystals, at a charge of +2, as a scatterer of heat"], "method": {"programs": "VASP 6.6.1 for the forces, phono3py 4.13 for three-phonon scattering and the Boltzmann equation, FourPhonon 1.3 for four-phonon scattering, and our own scripts for the sum over the three lowest branches, isotope scattering (by Tamura's formula), relaxations, force constants and T-matrix", "steps": ["The defect's spin and starting structure were taken from a separate search of ours in VASP, among several structures. By that search's energies in r²SCAN, set against HSE06's band edges, this is its stable charge for Fermi levels from 0 to 2.41 eV above the valence-band top, in a gap of 2.54 eV.", "It was relaxed in r²SCAN in supercells of 72 and 192 sites, and from r²SCAN's structure in HSE06 and in PBEsol in 72, each at that method's own lattice constants, in a uniform background charge. Since one k-point can distort a defect in the small supercell, r²SCAN relaxed it there with 3 symmetric ones, and the force that one alone then leaves was taken out of the other two methods' relaxations. Its distances and stretching constants are given for the large supercell in r²SCAN, and for the small one in the other two.", "In each of those, force constants were calculated for the guest and its first neighbours, and for any far-moved or spin-bearing atoms and their neighbours, by moves of ±0.02 Å, with symmetry used for equivalent atoms. In r²SCAN's small supercell that was done for the nearest 21 atoms, out to about the second neighbours, and every method takes the outer ones' part from there. HSE06 and PBEsol take the change from the small supercell to the large one from r²SCAN. Further out, to about 9 Å, the change in the force constants comes from the defect's strain and the pure crystal's third-order constants.", "Each phonon's rate of scattering is the T-matrix's, which holds to all orders for one defect in an endless crystal (after Mingo and others, 2010). It's averaged over the defect's orientations, multiplied by the concentration, and added to the phonon's other rates. A rate that is given for a frequency is a weighted mean over the phonons within about 12% of it, each scaled to it as the fourth power (or within about 20% and as the square, for the pure crystal's). So near a sharp resonance it can be far from the rate at that very frequency. Mass and bonds interfere, so their separate parts don't add up to the whole. A resonance here is a frequency at which one scattering channel's phase shift rises through an odd multiple of π/2, where that channel scatters as strongly as it can. It may be sharp or very broad, and is counted only if the shift goes on by at least 0.1π before it falls back. The shifts are found with the crystal's spectrum smoothed over about 0.2% of its highest frequency, so a resonance that needs a sharper feature of that spectrum, such as a flat band's edge, isn't counted. In 200 tests on coarser grids of frequencies and wavevectors, 96% gave the same result within 3%. In the others the lowest resonance moved by up to 60%, or was found on only one grid.", "The pure crystal was relaxed in each method, at 0 K and with no thermal expansion. HSE06's was relaxed in r²SCAN with the hybrid's change in the forces and stress added, as found in a supercell of 72 atoms.", "Its harmonic force constants come from moving each atom by ±0.02 Å, in r²SCAN in a supercell of 192 atoms. HSE06's and PBEsol's are those, plus the method's own difference from r²SCAN in 72 atoms. Each supercell has one k-point, away from Γ, and a cutoff of 420 eV. The dipoles' long-range part has VASP's Born charges in PBEsol, and the electronic permittivity in r²SCAN from our DFT code. It's multiplied by 1.09 in HSE06 and 0.88 in PBEsol, as fitted to their distant force constants.", "Its third- and fourth-order constants were fitted to the forces in small, randomly shaken supercells, in r²SCAN and in PBEsol. HSE06 has no fit of its own. It takes r²SCAN's, with the third order multiplied by 0.94, the ratio of the two methods' cubic forces in one shaken supercell.", "The conductivity is the lattice's alone, with three-phonon, four-phonon and natural isotope scattering, and is a mean over directions unless one is named. Relaxation times were summed over a mesh of 10,625 wavevectors, except in the three lowest branches, which our own script summed over 6,000 distinct ones that crowd towards Γ. There the three- and four-phonon rates are interpolated, with the three-phonon ones near Γ calculated on meshes two and four times as fine. For longer waves than were calculated, both are taken to fall as the square of the frequency. What the full solution of the Boltzmann equation adds to the relaxation times' result was taken from a mesh of 2,025 wavevectors, and the tunnelling between branches was added."], "known_error": "This method missed our pass mark against measurements at 300 K. For 11 impurities that give few free carriers, r²SCAN's added thermal resistivity is typically off by a factor of 1.6, either way, where the mark was 1.5. The worst three are off by 2.5 to 3, and the conductivity itself typically by 22%. Of 21 pairs of their samples that differ clearly, 15 are in the right order. A twelfth impurity gave no result. No oxide is in that check. It's much worse for dopants that give free carriers. For five in Si, 3C-SiC and GaN, the measured added resistivity is typically four times r²SCAN's, and can be far more, probably because the carriers' own scattering is left out. So these values aren't those of a crystal with that many free carriers. The change in the force constants is cut off beyond the nearest atoms, in every method alike. Against r²SCAN's own forces for a frozen sound wave, on ten dopants, that put the bonds' part of the scattering off by about 10% in the middle of the acoustic band, and by a typical factor of 1.5 (2.7 at worst) at the lowest frequencies tested, either way. Against published calculations of 12 defects, r²SCAN's added resistivity is within 40% for nine. For three shallow dopants it's about two to four times smaller than theirs, which we haven't explained."}, "results": {"r²SCAN": {"mean_conductivity_at_300_K_without_free_carriers_W_per_m_K": {"pure": 45.6, "1e17 per cm³": 45.3, "1e18 per cm³": 42.9, "1e19 per cm³": 32.7, "1e20 per cm³": 15.0, "1e21 per cm³": 4.32}, "defects_per_cm3_that_lower_it_by": {"a tenth": 1.9e+18, "half": 3.6e+19}, "with_1e20_defects_per_cm3": {"fall_at_300_K_percent": 67, "added_thermal_resistivity_at_300_K_m_K_per_kW": 45, "conductivity_at_300_K_with_part_of_the_scattering_W_per_m_K": {"the change of mass alone": 40.2, "the change of the bonds alone": 15.1}, "other_conductivities_W_per_m_K": {"across c, at 300 K": {"pure": 44.1, "with_defects": 14.0}, "along c, at 300 K": {"pure": 48.6, "with_defects": 17.2}, "at 200 K": {"pure": 77.9, "with_defects": 18.7}, "at 400 K": {"pure": 31.5, "with_defects": 12.6}, "at 600 K": {"pure": 18.9, "with_defects": 9.47}, "with boundaries that limit free paths to 20 nm, at 300 K": {"pure": 11.0, "with_defects": 7.11}, "with boundaries that limit free paths to 100 nm, at 300 K": {"pure": 22.2, "with_defects": 10.1}, "with boundaries that limit free paths to 1000 nm, at 300 K": {"pure": 36.3, "with_defects": 12.4}}, "below_which_half_of_the_heat_is_carried_by_relaxation_times_at_300_K": {"frequency_THz": {"pure": 2.4}, "free_path_nm": {"pure": 98}}, "mean_scattering_rates_of_phonons_at_300_K_per_ns": {"1.5 THz": {"by_their_mass_alone": 0.51, "in_the_pure_crystal": 14}, "2 THz": {"by_their_mass_alone": 1.5, "in_the_pure_crystal": 22}, "3 THz": {"by_their_mass_alone": 11, "in_the_pure_crystal": 72}, "4 THz": {"by_their_mass_alone": 30}}}, "lowest_resonance": {"frequency_THz": 1.3}, "the_guest's_neighbours": [{"to": "3 O", "distance_Å": 1.31, "stretching_constant_eV_per_Å2": 27.4}, {"to": "1 O", "distance_Å": 2.63, "stretching_constant_eV_per_Å2": -1.9}], "Zn's_neighbours_in_the_pure_crystal": [{"to": "3 O", "distance_Å": 1.97, "stretching_constant_eV_per_Å2": 6.0}, {"to": "1 O", "distance_Å": 1.98, "stretching_constant_eV_per_Å2": 5.6}], "principal_stiffnesses_against_moving_that_atom_alone_eV_per_Å2": {"C": [19.8, 59.8, 60.6], "Zn in the pure crystal": [10.8, 11.5, 11.5]}}, "HSE06": {"mean_conductivity_at_300_K_without_free_carriers_W_per_m_K": {"pure": 51.5, "1e17 per cm³": 51.1, "1e18 per cm³": 47.8, "1e19 per cm³": 35.0, "1e20 per cm³": 16.0, "1e21 per cm³": 4.85}, "defects_per_cm3_that_lower_it_by": {"a tenth": 1.5e+18, "half": 3e+19}, "with_1e20_defects_per_cm3": {"fall_at_300_K_percent": 69, "added_thermal_resistivity_at_300_K_m_K_per_kW": 43, "conductivity_at_300_K_with_part_of_the_scattering_W_per_m_K": {"the change of mass alone": 45.8, "the change of the bonds alone": 16.3}, "other_conductivities_W_per_m_K": {"across c, at 300 K": {"pure": 50.4, "with_defects": 15.3}, "along c, at 300 K": {"pure": 53.7, "with_defects": 17.6}, "at 200 K": {"pure": 88.8, "with_defects": 20.3}, "at 400 K": {"pure": 35.4, "with_defects": 13.3}, "at 600 K": {"pure": 21.1, "with_defects": 10.0}, "with boundaries that limit free paths to 20 nm, at 300 K": {"pure": 11.0, "with_defects": 7.04}, "with boundaries that limit free paths to 100 nm, at 300 K": {"pure": 22.6, "with_defects": 9.96}, "with boundaries that limit free paths to 1000 nm, at 300 K": {"pure": 39.1, "with_defects": 12.4}}, "below_which_half_of_the_heat_is_carried_by_relaxation_times_at_300_K": {"frequency_THz": {"pure": 2.3}, "free_path_nm": {"pure": 140}}, "mean_scattering_rates_of_phonons_at_300_K_per_ns": {"1.5 THz": {"by_their_mass_alone": 0.45, "in_the_pure_crystal": 11}, "2 THz": {"by_their_mass_alone": 1.3, "in_the_pure_crystal": 18}, "3 THz": {"by_their_mass_alone": 8.2, "in_the_pure_crystal": 66}, "4 THz": {"by_their_mass_alone": 27}}}, "lowest_resonance": {"frequency_THz": 1.2}, "the_guest's_neighbours": [{"to": "3 O", "distance_Å": 1.3, "stretching_constant_eV_per_Å2": 30.2}, {"to": "1 O", "distance_Å": 2.74, "stretching_constant_eV_per_Å2": -1.5}], "Zn's_neighbours_in_the_pure_crystal": [{"to": "3 O", "distance_Å": 1.98, "stretching_constant_eV_per_Å2": 5.6}, {"to": "1 O", "distance_Å": 1.99, "stretching_constant_eV_per_Å2": 5.2}], "principal_stiffnesses_against_moving_that_atom_alone_eV_per_Å2": {"C": [23.1, 65.4, 65.8], "Zn in the pure crystal": [10.6, 11.4, 11.4]}}, "PBEsol": {"mean_conductivity_at_300_K_without_free_carriers_W_per_m_K": {"pure": 44.0, "1e17 per cm³": 43.5, "1e18 per cm³": 40.9, "1e19 per cm³": 31.1, "1e20 per cm³": 14.4, "1e21 per cm³": 4.2}, "defects_per_cm3_that_lower_it_by": {"a tenth": 1.7e+18, "half": 3.6e+19}, "with_1e20_defects_per_cm3": {"fall_at_300_K_percent": 67, "added_thermal_resistivity_at_300_K_m_K_per_kW": 47, "conductivity_at_300_K_with_part_of_the_scattering_W_per_m_K": {"the change of mass alone": 39.0, "the change of the bonds alone": 14.5}, "other_conductivities_W_per_m_K": {"across c, at 300 K": {"pure": 42.8, "with_defects": 13.5}, "along c, at 300 K": {"pure": 46.3, "with_defects": 16.4}, "at 200 K": {"pure": 75.2, "with_defects": 18.1}, "at 400 K": {"pure": 30.4, "with_defects": 12.0}, "at 600 K": {"pure": 17.9, "with_defects": 8.99}, "with boundaries that limit free paths to 20 nm, at 300 K": {"pure": 10.4, "with_defects": 6.72}, "with boundaries that limit free paths to 100 nm, at 300 K": {"pure": 20.8, "with_defects": 9.54}, "with boundaries that limit free paths to 1000 nm, at 300 K": {"pure": 34.5, "with_defects": 11.8}}, "below_which_half_of_the_heat_is_carried_by_relaxation_times_at_300_K": {"frequency_THz": {"pure": 2.2}, "free_path_nm": {"pure": 110}}, "mean_scattering_rates_of_phonons_at_300_K_per_ns": {"1.5 THz": {"by_their_mass_alone": 0.53, "in_the_pure_crystal": 13}, "2 THz": {"by_their_mass_alone": 1.6, "in_the_pure_crystal": 22}, "3 THz": {"by_their_mass_alone": 13, "in_the_pure_crystal": 77}, "4 THz": {"by_their_mass_alone": 34}}}, "lowest_resonance": {"frequency_THz": 1.3}, "the_guest's_neighbours": [{"to": "1 O", "distance_Å": 1.31, "stretching_constant_eV_per_Å2": 28.6}, {"to": "2 O", "distance_Å": 1.32, "stretching_constant_eV_per_Å2": 25.7}, {"to": "1 O", "distance_Å": 2.61, "stretching_constant_eV_per_Å2": -2.0}], "Zn's_neighbours_in_the_pure_crystal": [{"to": "4 O", "distance_Å": 1.97, "stretching_constant_eV_per_Å2": 5.6}], "principal_stiffnesses_against_moving_that_atom_alone_eV_per_Å2": {"C": [17.6, 57.7, 59.3], "Zn in the pure crystal": [10.4, 10.9, 10.9]}}}, "structure": {"host": {"cell_in_Å": {"r²SCAN": {"a": 3.241, "c": 5.22}, "HSE06": {"a": 3.255, "c": 5.244}, "PBEsol": {"a": 3.236, "c": 5.225}}, "sites_in_r²SCAN": [["Zn", "2b", 0.3333, 0.6667, -0.0003], ["O", "2b", 0.3333, 0.6667, 0.3793]], "starting_structure": "a measured one from the Crystallography Open Database"}, "the_guest's_place_in_r²SCAN_as_fractions_of_the_cell": [0.224, 0.448, 0.03], "nearby_atoms_in_r²SCAN_in_Å_from_the_guest_with_x_along_a_and_y_in_the_plane_of_a_and_b": [["C", 0.0, 0.0, 0.0], ["O", 0.0, 0.3, 1.27], ["O", 1.14, -0.25, -0.6], ["O", -1.14, -0.25, -0.6], ["O", 0.0, 2.51, -0.79], ["Zn", 1.62, -2.38, -0.12], ["Zn", -1.62, -2.38, -0.12], ["Zn", 1.7, -0.39, 2.43], ["Zn", -1.7, -0.39, 2.43], ["Zn", 1.56, -0.29, -2.85], ["Zn", -1.56, -0.3, -2.85], ["O", 0.0, -3.17, -0.81], ["O", 1.61, -2.23, 1.82], ["O", -1.61, -2.23, 1.82], ["Zn", 3.33, 0.73, -0.11], ["Zn", -3.33, 0.73, -0.11], ["O", 0.0, 0.67, -3.42]]}, "notes": {"on all the methods": ["These values are for this defect alone, spread at random, with no clusters or precipitates. The higher concentrations may be far more than the crystal can dissolve.", "A charged defect comes with free carriers or with other defects that balance its charge, and their own scattering is left out, as is any heat that carriers conduct. For a shallow dopant, the free carriers can scatter more than the dopant does.", "The charge's pull on the ions is included only within the supercell. In 16 tests in r²SCAN, carrying it on to 11 Å by Coulomb's law typically raised the added resistivity by about 10% (from −4 to +21%), so it's probably a little low here, unless other charges screen that pull. The rates at the lowest frequencies typically rose by half, and at most nearly threefold, while some others fell. In 56 more tests it moved the lowest resonance by over 10% in about a tenth, and at most by a factor of two.", "In r²SCAN the guest has moved 0.6 Å off the site of the Zn that it replaces, so it isn't a plain substitution.", "Spin–orbit coupling is left out.", "In r²SCAN, the added resistivity at 1e20 per cm³ changes by 4.5% without the finest mesh of wavevectors, by relaxation times, and by 0.71% if the second neighbours' own force constants come from the strain alone.", "The pure crystal's own force constants and scattering rates were calculated once beforehand, in 715 core-hours, which the runs below leave out.", "VASP prints its BRMIX warning once in a charged cell's first, rough run, since that starts from neutral atoms' density. That one is harmless."], "on r²SCAN": ["An atom beside the defect is held so loosely that it would move by 0.19 Å (root mean square) along its softest direction at 300 K, against 0.09 Å in the pure crystal. Harmonic force constants describe that poorly, so these values are rough."], "on HSE06": ["An atom beside the defect is held so loosely that it would move by 0.18 Å (root mean square) along its softest direction at 300 K, against 0.09 Å in the pure crystal. Harmonic force constants describe that poorly, so these values are rough.", "Left free, it lost some of the symmetry of r²SCAN's structure in the small supercell, but gained only 1 meV by that. The single k-point lacks that symmetry too and is the likely cause, so it was relaxed again with the symmetry held, and that is the structure used."], "on PBEsol": ["An atom beside the defect is held so loosely that it would move by 0.19 Å (root mean square) along its softest direction at 300 K, against 0.09 Å in the pure crystal. Harmonic force constants describe that poorly, so these values are rough.", "Left free, it lost some of the symmetry of r²SCAN's structure in the small supercell, but gained under 1 meV by that. The single k-point lacks that symmetry too and is the likely cause, so it was relaxed again with the symmetry held, and that is the structure used."]}, "run_times": ["r²SCAN relaxation in VASP, 5 runs (72 to 192 atoms): 757 to 3,595 s each on 32 vCPUs (AMD EPYC).", "r²SCAN relaxation in VASP (72 atoms): 151 s on 16 vCPUs (AMD EPYC).", "r²SCAN force constants in VASP, 4 runs (72 atoms): 1,409 to 2,486 s each on 16 vCPUs (AMD EPYC).", "the change in the force constants, and the supercell's stability, 8 runs: 1 to 2 s each on 4 vCPUs (AMD EPYC, Intel Xeon).", "r²SCAN force constants in VASP, 9 runs (192 atoms): 2,869 to 5,799 s each on 32 vCPUs (AMD EPYC, Intel Xeon).", "the T-matrix, and the Boltzmann equation in phono3py, 3 runs: 193 to 223 s each on 16 vCPUs (AMD EPYC, Intel Xeon).", "the scattering's phase shifts, for any resonances, 3 runs: 84 to 99 s each on 16 vCPUs (AMD EPYC, Intel Xeon).", "HSE06 relaxation in VASP, 5 runs (72 atoms): 281 to 1,645 s each on 32 vCPUs (AMD EPYC, Intel Xeon).", "HSE06 force constants in VASP, 9 runs (72 atoms): 1,249 to 2,082 s each on 32 vCPUs (AMD EPYC, Intel Xeon).", "PBEsol relaxation in VASP, 2 runs (72 atoms): 444 to 943 s each on 16 vCPUs (AMD EPYC).", "PBEsol force constants in VASP (72 atoms): 1,919 s on 16 vCPUs (Intel Xeon)."]}